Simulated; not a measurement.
{"title": "The residual resistivity of Al3Zr (D023) with C between the sites, 5.8 for each 100 of all its sites", "composition, at.%": {"Zr": 23.6, "Al": 70.9, "C": 5.5}, "the perfect crystal": "Al3Zr (D023), I4/mmm (139)", "series": ["The residual resistivity of Al3Zr (D023) with C between the sites", "The residual resistivity of Al3Zr (D023) with defects, about 6 for each 100 of all the crystal's sites", "The residual resistivity of conductors with C between the sites, about 6 for each 100 of all the crystal's sites"], "method": "The Kubo–Greenwood formula, summed by our own script on the levels and velocities of plane-wave PAW DFT in VASP 6.6.1, in r²SCAN, PBEsol and LDA, all on structures that PBEsol relaxed at 520 eV on 2×2×2 k-points. Each method has one self-consistent run on each cell, on 8 other inequivalent k-points, at 400 eV, with a Gaussian smearing of 0.1 eV and the PBE PAW datasets C, Al and Zr_sv. The runs have no spin, and no moments were tried. A periodic cell conducts perfectly by itself, so each one's conductivity, as a mean over directions, was summed with an added scattering rate η of 0.1 to 0.5 eV (a Lorentzian's half width), and fitted to 1/(ρ + aη) + cη. The result is the cells' mean ρ, and the extrapolation is our own. The atoms are at rest, so it leaves out phonons, as well as grain boundaries, surfaces, spin–orbit coupling and localisation beyond the cell.", "structures found by": "Three supercells of different shapes each had 52 Zr and 156 Al sites. In each, 12 C atoms were put at random, but at least 2.45 Å apart, on images of one place. That place is the lowest that the learned potential PET-MAD found for a lone one, by relaxing it from 8 holes and points between neighbours. Each cell was shaken and relaxed on PET-MAD, and PBEsol then relaxed its atoms and its cell. The disorder is frozen in, and wasn't annealed. We didn't calculate whether the crystal would hold so much, or would hold it in this form, so a real film may instead have other defects, clusters or a second phase.", "our tests": "We compared about 680 of our results with about 3 defects for each 100 sites, in PBEsol, with the dilute limit by another method and program, which they needn't match exactly. In hosts with ample carriers, about 530 defects with no spin gave a median of 0.99 times that limit, with four fifths between 0.78 and 1.22 times, and all between 0.3 and 2.5. Another 70 weak scatterers, whose limit is under 5 µΩ·cm, gave 0.8 to 2.3 times, and 34 that were run with spin 0.2 to 1.9. In semimetals and other hosts with few carriers, 46 gave 0.1 to 3.3 times. That leaves out the cases that we call unresolved and ten whose guests lay in another place, and no larger amount was compared. The functionals share these errors, so their spread is no bound on them.", "lab check": "This method narrowly passed its lab check on crystals. r²SCAN (or PBEsol, for three with moments) was off by a factor of 1.32 on average, where our limit for passing is 1.35, against the measured residual resistivities of 21 crystals with 2 to 26% of vacancies or solutes. It gave 0.6 to 1.3 times the measured value, but 3.5 times for one nitride whose perfect crystal is unstable. It put in the right order all ten pairs that differ only in amount, and whose measured values differ by over 20%. None had interstitials or exchanged atoms, and none was of NiAl, TiN, Ru, Mo, Rh or Ir.", "results": {"r²SCAN": {"the residual resistivity, in µΩ·cm": 44.0, "the same from each cell alone, µΩ·cm": [41.3, 39.4, 51.3], "the same from η of 0.2 to 0.6 eV, µΩ·cm": 52.1, "the same for the perfect crystal, which should give zero, µΩ·cm": 1.9, "states at the Fermi level, per eV and atom": 0.34, "the perfect crystal's states there": 0.24}, "PBEsol": {"the residual resistivity, in µΩ·cm": 43.0, "the same from each cell alone, µΩ·cm": [40.2, 39.5, 49.1], "the same from η of 0.2 to 0.6 eV, µΩ·cm": 50.5, "the same for the perfect crystal, which should give zero, µΩ·cm": 2.5, "states at the Fermi level, per eV and atom": 0.37, "the perfect crystal's states there": 0.26}, "LDA": {"the residual resistivity, in µΩ·cm": 43.1, "the same from each cell alone, µΩ·cm": [40.4, 39.5, 49.4], "the same from η of 0.2 to 0.6 eV, µΩ·cm": 50.6, "the same for the perfect crystal, which should give zero, µΩ·cm": 2.6, "states at the Fermi level, per eV and atom": 0.37, "the perfect crystal's states there": 0.26}}, "the methods' range, as % of their mean": 2, "the resistivity over the number of defects for each 100 of all the sites, µΩ·cm": {"r²SCAN": 7.6, "PBEsol": 7.5, "LDA": 7.5}, "each element's rough share of the states at the Fermi level within the atoms' spheres, in r²SCAN, %": {"Zr": 70, "Al": 23, "C": 7}, "the relaxed cells, in PBEsol": {"density, g/cm³": 4.14, "the perfect crystal's density, g/cm³": 4.19, "swelling over the perfect crystal with as many sites, % by volume (unsure by 0.5 points or more)": 2.7, "a guest's mean number of host atoms within 1.25 times its distance from the second nearest": {"Al": 4.0, "Zr": 2.0}, "the largest principal strain of any cell against the perfect crystal, at equal volumes, % (unsure by up to 2 points)": 1.1, "rms move of the atoms from their sites, Å": 0.06, "shortest and typical distance from an atom of the first element to the nearest of the second, Å": {"C–C": [3.98, 4.06], "C–Zr": [2.18, 2.19], "C–Al": [1.98, 2.0], "Zr–Zr": [3.97, 3.99], "Zr–Al": [2.81, 2.82], "Al–Al": [2.71, 2.8]}}, "the first cell": {"vectors, Å": [[-7.997, -11.967, 0.0], [12.024, -7.997, 0.0], [0.0, 0.0, 17.542]], "atoms, Å": [["C", 0.08, -8.01, 17.54], ["C", 0.01, -15.97, 0.0], ["C", 2.04, -2.01, 8.77], ["C", 6.03, -13.95, 8.77], ["C", -6.03, -9.99, 8.77], ["C", 9.99, -10.02, 8.77], ["C", 2.01, -17.93, 8.77], ["C", -0.06, -3.97, 17.54], ["C", 4.02, -15.98, 0.0], ["C", -3.96, -7.97, 17.54], ["C", -1.97, -9.97, 8.77], ["C", 3.97, -4.01, 0.0], ["Al", 2.01, -15.96, 0.0], ["Al", 0.02, -13.95, 0.0], ["Al", 2.01, -15.94, 4.4], ["Al", 0.02, -13.94, 4.41], ["Al", 0.01, -15.95, 6.56], ["Al", 0.0, -15.95, 10.99], ["Al", 4.02, -17.96, 8.77], ["Al", 2.08, -15.93, 8.77], ["Al", 4.02, -18.01, 13.2], ["Al", 2.01, -15.94, 13.15], ["Al", 2.01, -17.99, 15.33], ["Al", 2.01, -17.99, 2.21], ["Al", 6.04, -15.99, 17.54], ["Al", 4.02, -13.96, 17.54], ["Al", 6.02, -15.97, 4.36], ["Al", 3.99, -13.93, 4.38], ["Al", 4.02, -15.96, 6.53], ["Al", 4.02, -15.97, 11.02], ["Al", -1.99, -11.99, 0.0], ["Al", -3.97, -9.99, 17.54], ["Al", -1.97, -11.99, 4.36], ["Al", -3.99, -10.02, 4.35], ["Al", -3.99, -11.97, 6.53], ["Al", -3.99, -11.97, 11.01], ["Al", 0.02, -13.96, 8.77], ["Al", -2.04, -11.98, 8.77], ["Al", 0.02, -13.94, 13.13], ["Al", -1.97, -12.0, 13.18], ["Al", -1.98, -13.96, 15.34], ["Al", -1.98, -13.95, 2.21], ["Al", 2.02, -11.99, 17.54], ["Al", -0.02, -10.02, 17.54], ["Al", 2.02, -11.97, 4.39], ["Al", 0.05, -10.0, 4.4], ["Al", 0.03, -11.98, 6.56], ["Al", 0.03, -11.98, 10.98], ["Al", 4.01, -14.03, 8.77], ["Al", 2.03, -11.99, 8.77], ["Al", 3.99, -13.93, 13.16], ["Al", 2.02, -11.97, 13.15], ["Al", 2.02, -13.95, 15.33], ["Al", 2.02, -13.95, 2.21], ["Al", 6.03, -12.01, 17.54], ["Al", 4.0, -9.99, 17.54], ["Al", 6.01, -11.94, 4.35], ["Al", 4.02, -9.98, 4.39], ["Al", 4.0, -11.97, 6.56], ["Al", 4.0, -11.97, 10.99], ["Al", -3.98, -6.04, 8.77], ["Al", 6.03, -11.94, 8.77], ["Al", 8.04, -13.95, 13.17], ["Al", 6.01, -11.94, 13.19], ["Al", 6.02, -13.96, 15.33], ["Al", 6.03, -13.96, 2.21], ["Al", -2.05, -4.05, 17.54], ["Al", 8.02, -9.98, 17.54], ["Al", -2.01, -4.0, 4.38], ["Al", 7.99, -9.98, 4.34], ["Al", 8.02, -11.98, 6.49], ["Al", 8.02, -11.98, 11.05], ["Al", -4.02, -9.97, 8.77], ["Al", 6.01, -15.99, 8.77], ["Al", -3.99, -10.02, 13.19], ["Al", 6.02, -15.98, 13.18], ["Al", -5.99, -10.0, 15.36], ["Al", -5.99, -10.0, 2.18], ["Al", -1.94, -7.93, 17.54], ["Al", 8.01, -13.96, 17.54], ["Al", -1.99, -7.95, 4.4], ["Al", 8.04, -13.95, 4.37], ["Al", -4.0, -7.98, 6.54], ["Al", -4.0, -7.98, 11.0], ["Al", 0.05, -9.97, 8.77], ["Al", -2.05, -7.96, 8.77], ["Al", 0.04, -10.0, 13.15], ["Al", -1.99, -7.95, 13.14], ["Al", -1.98, -10.0, 15.34], ["Al", -1.98, -10.0, 2.2], ["Al", 2.07, -7.94, 17.54], ["Al", 0.02, -5.99, 17.54], ["Al", 2.05, -7.99, 4.43], ["Al", 0.02, -5.99, 4.45], ["Al", 0.03, -7.96, 6.57], ["Al", 0.03, -7.96, 10.97], ["Al", 4.0, -10.0, 8.77], ["Al", 2.01, -7.96, 8.77], ["Al", 4.02, -9.98, 13.15], ["Al", 2.04, -8.0, 13.11], ["Al", 2.03, -10.0, 15.31], ["Al", 2.03, -10.0, 2.23], ["Al", 5.99, -7.96, 17.54], ["Al", 4.01, -6.02, 17.54], ["Al", 6.0, -8.01, 4.39], ["Al", 4.03, -6.03, 4.44], ["Al", 4.02, -7.99, 6.61], ["Al", 4.02, -7.99, 10.93], ["Al", 7.99, -9.94, 8.77], ["Al", 6.03, -8.01, 8.77], ["Al", 7.99, -9.98, 13.2], ["Al", 6.0, -8.01, 13.15], ["Al", 6.01, -9.99, 15.38], ["Al", 6.01, -9.99, 2.16], ["Al", 10.0, -7.97, 0.0], ["Al", 8.0, -6.02, 0.0], ["Al", 9.99, -8.0, 4.32], ["Al", 7.97, -6.03, 4.39], ["Al", 8.0, -8.0, 6.55], ["Al", 8.0, -8.0, 10.99], ["Al", 0.0, -1.95, 8.77], ["Al", 10.08, -7.99, 8.77], ["Al", 0.0, -1.97, 13.19], ["Al", 9.99, -8.0, 13.22], ["Al", 10.0, -9.97, 15.34], ["Al", 10.0, -9.97, 2.2], ["Al", 0.0, -5.99, 8.77], ["Al", -1.95, -4.03, 8.77], ["Al", 0.01, -5.99, 13.1], ["Al", -2.01, -4.0, 13.17], ["Al", -1.99, -5.99, 15.31], ["Al", -1.99, -5.98, 2.23], ["Al", 1.96, -4.06, 17.54], ["Al", 0.05, -1.96, 0.0], ["Al", 2.02, -4.03, 4.41], ["Al", 0.0, -1.97, 4.35], ["Al", 0.0, -4.01, 6.57], ["Al", 0.0, -4.01, 10.98], ["Al", 4.04, -5.97, 8.77], ["Al", 1.95, -4.02, 8.77], ["Al", 4.03, -6.03, 13.11], ["Al", 2.02, -4.03, 13.13], ["Al", 2.01, -6.0, 15.28], ["Al", 2.02, -6.0, 2.26], ["Al", 6.0, -3.99, 0.0], ["Al", -4.0, -13.96, 0.0], ["Al", -1.98, -15.96, 4.43], ["Al", -3.96, -13.94, 4.39], ["Al", 4.04, -4.01, 6.56], ["Al", 4.04, -4.01, 10.98], ["Al", 7.99, -6.06, 8.77], ["Al", -1.97, -15.96, 8.77], ["Al", 7.97, -6.03, 13.16], ["Al", -1.98, -15.96, 13.11], ["Al", 6.0, -6.01, 15.31], ["Al", 6.0, -6.01, 2.23], ["Al", -5.99, -11.95, 0.0], ["Al", 4.03, -18.0, 0.0], ["Al", -5.99, -11.97, 4.31], ["Al", 4.02, -18.01, 4.34], ["Al", 12.02, -8.0, 6.52], ["Al", 12.01, -8.01, 11.02], ["Al", -3.95, -13.91, 8.77], ["Al", -6.0, -11.97, 8.77], ["Al", -3.96, -13.94, 13.16], ["Al", -5.99, -11.97, 13.23], ["Al", 2.01, -1.98, 15.34], ["Al", 2.01, -1.98, 2.2], ["Zr", 0.01, -15.97, 2.19], ["Zr", 0.01, -15.97, 15.35], ["Zr", 2.01, -17.97, 10.97], ["Zr", 2.01, -17.97, 6.57], ["Zr", 4.01, -15.96, 2.19], ["Zr", 4.01, -15.97, 15.36], ["Zr", -3.98, -11.98, 2.07], ["Zr", -3.98, -11.98, 15.47], ["Zr", -1.98, -13.96, 10.85], ["Zr", -1.98, -13.95, 6.69], ["Zr", 0.03, -11.98, 2.09], ["Zr", 0.03, -11.98, 15.45], ["Zr", 2.02, -13.97, 10.86], ["Zr", 2.02, -13.97, 6.68], ["Zr", 4.02, -11.98, 2.08], ["Zr", 4.02, -11.98, 15.46], ["Zr", 6.02, -13.97, 10.97], ["Zr", 6.02, -13.97, 6.58], ["Zr", 8.02, -11.98, 2.08], ["Zr", 8.02, -11.98, 15.46], ["Zr", -6.0, -9.98, 10.98], ["Zr", -6.0, -9.98, 6.56], ["Zr", -3.99, -7.98, 2.19], ["Zr", -3.99, -7.98, 15.35], ["Zr", -1.99, -9.98, 10.96], ["Zr", -1.98, -9.98, 6.58], ["Zr", 0.02, -7.99, 2.2], ["Zr", 0.02, -7.99, 15.34], ["Zr", 2.01, -9.98, 10.84], ["Zr", 2.01, -9.98, 6.7], ["Zr", 4.01, -8.0, 2.11], ["Zr", 4.01, -8.0, 15.43], ["Zr", 6.01, -10.0, 10.87], ["Zr", 6.01, -10.0, 6.67], ["Zr", 7.99, -7.99, 2.08], ["Zr", 7.99, -7.99, 15.47], ["Zr", 10.02, -9.99, 10.97], ["Zr", 10.02, -9.99, 6.57], ["Zr", -2.01, -5.98, 10.86], ["Zr", -2.01, -5.98, 6.68], ["Zr", 0.01, -3.99, 2.19], ["Zr", 0.0, -3.99, 15.35], ["Zr", 2.03, -5.98, 10.84], ["Zr", 2.03, -5.98, 6.7], ["Zr", 4.01, -4.0, 2.2], ["Zr", 4.01, -4.0, 15.35], ["Zr", 6.03, -6.0, 10.84], ["Zr", 6.03, -6.0, 6.7], ["Zr", 12.01, -8.0, 2.07], ["Zr", 12.01, -8.0, 15.47], ["Zr", 2.0, -2.0, 10.96], ["Zr", 2.01, -2.0, 6.58]]}, "run_times": ["relaxations with the learned potential PET-MAD, and not DFT, 5 runs (57 to 220 atoms): 41 to 60 s each on 4 vCPUs (AMD EPYC, Intel Xeon).", "PBEsol relaxation, in VASP, 4 runs (208 to 220 atoms): 1,921 to 2,639 s each on 32 vCPUs (AMD EPYC, Intel Xeon).", "r²SCAN single point with optical matrix elements, in VASP, 6 runs (208 to 220 atoms): 1,488 to 4,973 s each on 32 vCPUs (AMD EPYC, Intel Xeon).", "PBEsol single point with optical matrix elements, in VASP, 6 runs (208 to 220 atoms): 1,039 to 1,893 s each on 32 vCPUs (AMD EPYC, Intel Xeon).", "LDA single point with optical matrix elements, in VASP, 6 runs (208 to 220 atoms): 736 to 2,260 s each on 32 vCPUs (AMD EPYC)."]}